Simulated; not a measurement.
{"formula": "RaSrAl4O8", "space_group": "Imm2", "property": "relaxed structure and formation energy", "method": {"name": "r²SCAN", "program": "dft", "known_error": "On oxides and halides in our tests, it missed measured formation enthalpies by 0.07 eV per atom and volumes by 1% on average."}, "notes": ["A learned potential took the relaxation's first steps, and DFT finished it. No distortion of lower symmetry was looked for, except any that an order of spins or orbitals brings, so the crystal may be unstable against one.", "The values with spin–orbit coupling rest on a further run, with no atom moved. All the others leave it out.", "The hull is built from a list of measured and predicted phases of these elements, in the same method. Most of those were relaxed by a learned potential and then loosely by DFT, which in a few left the potential's cell as it was.", "A label such as O1 counts that element's sites, in the structure's order.", "The formation energy is relative to bcc Ra, fcc Sr (ferromagnetic in r²SCAN, unlike the real metal; the moments lower that metal by about 8 meV per Sr atom), fcc Al and O₂ molecules.", "Our list of phases has no other structure of this formula, so none was compared.", "Nearly all the compounds of Ra from which the hull is built are copies of like elements' compounds, so a missing competing phase is likelier than usual.", "Radium has no stable isotope, so this crystal is radioactive.", "The gap in r²SCAN is typically 20 to 30% too narrow, by our tests."], "structure": {"cell": {"a": 8.423, "b": 9.19, "c": 5.089}, "sites": [["Ra", "2a", 0, 0, 0], ["Sr", "2b", 0, 0.5, 0.4458], ["Al", "8e", 0.2013, 0.3327, 0.9634], ["O", "4c", 0.2173, 0, 0.5655], ["O", "4d", 0, 0.329, 0.05], ["O", "8e", 0.2141, 0.3194, 0.6187]], "relaxed_in": "r²SCAN", "before_relaxation": {"source": "a guess, made by putting other elements into another crystal's structure, with its cell estimated from like compounds, by learned potentials and a fit to DFT's volumes", "space_group": "Imm2", "cell": {"a": 8.456, "b": 9.228, "c": 5.142}, "sites": [["Ra", "2a", 0, 0, 0], ["Sr", "2b", 0, 0.5, 0.4702], ["Al", "8e", 0.2001, 0.3314, 0.9925], ["O", "4c", 0.2243, 0, 0.5956], ["O", "4d", 0, 0.325, 0.0831], ["O", "8e", 0.2106, 0.3167, 0.6511]]}}, "values": {"formation_energy_eV_per_atom": -3.323, "energy_above_hull_meV_per_atom": 0, "cohesive_energy_eV_per_atom": 6.21, "band_gap_eV": 5.0, "gap_is_direct": false, "least_direct_gap_eV": 5.32, "density_g_per_cm3": 4.63, "volume_Å3_per_atom": 14.07, "magnetic_order": "none", "formation_energy_with_spin_orbit_eV_per_atom": -3.323, "band_gap_with_spin_orbit_eV": 5.0, "least_direct_gap_with_spin_orbit_eV": 5.32, "dimensions_of_bonding": 3, "is_polar": true, "nearest_neighbours_Å": {"Al–O": 1.75, "Sr–O": 2.55, "Ra–O": 2.87}, "neighbours": {"Ra": "10 O (8 at 2.87 to 3.03 and 2 at 3.41 Å) [4 more O at 3.95 Å]", "Sr": "8 O (2 at 2.55, 4 at 2.60 and 2 at 3.07 Å) [2 more O at 3.45 Å]", "Al": "4 O (1 at 1.75 and 3 at 1.76 Å) [AlO₄ tetrahedron, angles 105 to 114°]", "O1": "2 Al at 1.76 Å (122° apart), 2 Ra at 2.87 and 3.41 Å and 1 Sr at 3.07 Å", "O2": "2 Al at 1.75 Å (151° apart), 1 Sr at 2.55 Å and 1 Ra at 3.03 Å", "O3": "2 Al at 1.76 Å (122° apart), 1 Sr at 2.60 Å and 1 Ra at 2.99 Å"}, "shortest_distances_of_other_pairs_Å": {"Al–Al": 3.07, "Sr–Al": 3.36, "Ra–Al": 3.5}, "lowest_mixture_of_other_formulas": [{"formula": "RaAl2O4", "space_group": "P6_322", "share_of_atoms": 0.5, "formation_energy_eV_per_atom": -3.29, "structure_is_by_analogy": true}, {"formula": "SrAl2O4", "space_group": "P2_1", "share_of_atoms": 0.5, "formation_energy_eV_per_atom": -3.323, "structure_is_from": "the Materials Project"}], "energy_above_that_mixture_meV_per_atom": -16}, "notes_on_the_results": {"notes": ["Through its 10 O, Ra shares faces with 2 Sr, edges with 2 Ra and 8 Al, and corners with 4 Sr and 4 Al. Through its 8 O, Sr shares faces with 2 Ra, edges with 4 Al, and corners with 4 Ra and 8 Al. Through its 4 O, Al shares edges with 2 Ra and 1 Sr, and corners with 1 Ra, 2 Sr and 4 Al (Al–O–Al 122 to 151°).", "The relaxed crystal is itself among the listed phases, one built by analogy with a form of BaSrAl₄O₈.", "No moments survive from a start with parallel spins.", "The band gap is indirect, from a point near k = (0, 0, 0.48) to Γ. The least direct gap lies at Γ. Here k is in the reciprocal axes of the conventional cell."]}, "run_times": {"relaxation_and_ground_state": ["The learned potential PET-MAD, first guess at the structure, which DFT may not use (14 atoms): 11 s on 4 vCPUs (AMD EPYC).", "r²SCAN single point, 3 runs (14 atoms): from 11 s (32 k-points) to 80 s (45 k-points, spin-polarised) on 4 vCPUs (Intel Xeon), summing to 2.2 min.", "r²SCAN relaxation (14 atoms, 45 k-points, 8 steps): 48 s on 4 vCPUs (Intel Xeon).", "r²SCAN single point with band energies, 2 runs (14 atoms, 45 k-points): 17 s (bands at 11 k-points) and 44 s (bands at 71 k-points) on 4 vCPUs (Intel Xeon).", "r²SCAN+SOC single point with band energies (14 atoms, 32 k-points, bands at 12 k-points): 29 s on 16 vCPUs (Intel Xeon).", "Together these used 25 vCPU-minutes."]}}